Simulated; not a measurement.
{"material": "amorphous SiO₂/largely crystalline HfO₂ with an oxide layer of 75% Th and 25% Ge", "family": "dipole layers between amorphous silica and largely crystalline hafnia", "design": {"dopant": "Ge", "codopant": "Th", "share": 75}, "added_cations_1e14_per_cm2": {"Ge": 1.81, "Th": 5.44}, "method": "Learned potentials made this structure. NEP89 quenched the two films, and PET-MAD relaxed them, and then, with every mass set to 25 u, melted the middle of the stack at 5000 K, held it at 3200 K for 4.5 ps, cooled it to 1400 K in 9 ps and then to 100 K, and relaxed it. r²SCAN at 500 eV (PAW, Γ point, dipole correction) then relaxed it for up to 12 steps, towards 0.12 eV/Å. Atoms tagged 0 stayed where the potentials put them, and those tagged 2 moved as one body. The undoped stacks' and crystalline oxides' values were calculated beforehand in the DFT code, with the same PAW files. A threshold shift is the vacuum step of a blank, which is the same stack with a layer of HfO₂, less this stack's.", "check_against_measurements": "This method missed its check: for six elements, differences between mean shifts were 0.32 V off, where 0.25 was allowed and predicting no change gives 0.44. That supports a large change's direction, and not its size. The other quantities are unchecked. No measured shift was compared for Ge. No measured shift was compared for Th.", "limits": "There is no silicon channel, gate metal or fixed charge, and the layer was put at the interface by hand. The potentials have no explicit long-range electrostatics. PET-MAD's energies favour large dipoles more than r²SCAN's do, so it probably exaggerates differences between layers. The slab's free faces can set its gap. The melt's height is fixed by an assumed volume for each oxide, which the added thickness mostly repeats.", "note": "This is one small glass. Its step scatters from glass to glass by 0.6 to 1.2 V, depending on the layer, so only the mean of many is a prediction. A state's shares are as the DFT code divides it among the atoms, and another division would give other shares.", "zero_of_the_shifts": "The blank only adds HfO₂ to HfO₂, which should shift nothing, yet its vacuum step lies 0.26 ± 0.05 V from that of the stack with no layer, for an unknown cause. So the zero of these shifts is unsure by about that much, and those from the blank were mostly more negative than the measured ones.", "threshold_shift_of_all_cells_V": {"mean": -0.305, "standard_error": 0.062, "cells": 126, "mean_from_the_stack_with_no_layer": -0.036}, "r2SCAN": {"vacuum_step_hafnia_less_silica_eV": -2.227, "slab_gap_eV": 3.909, "highest_filled_state_shares": {"O": 0.96, "Si": 0.0, "Hf": 0.03, "Th": 0.01, "Ge": 0.0}, "lowest_empty_state_shares": {"O": 0.39, "Si": 0.0, "Hf": 0.59, "Th": 0.02, "Ge": 0.0}, "threshold_shift_V": 0.537, "largest_force_left_eV_per_angstrom": 0.116, "dopants": {"Ge": {"effective_coordination_number": 3.96, "oxygen_bond_angstrom": 1.758, "share_of_its_oxygens_on_Si": 0.5, "share_of_its_oxygens_on_Hf": 0.38}, "Th": {"effective_coordination_number": 5.73, "oxygen_bond_angstrom": 2.336, "share_of_its_oxygens_on_Si": 0.31, "share_of_its_oxygens_on_Hf": 0.69}}, "Si_O_Si_bridges": 41, "oxygens_on_one_Si": 14, "O_O_bonds": 0}, "structure_from_the_learned_potentials": {"cell_angstrom": [10.5, 10.5, 30.0], "elements": "O O O O O O O O O Si O O Si Si O Si Si Si O O O O O O O Si O O O O O Si O O O O O O O O O O Si Si Si O Si O O O Si O O O Si Si O O Si Si Si O Si O Si Si O O Si O Si Si O Hf O O O O O O O Hf Hf O O O Hf Hf O Hf O O O Hf Hf O Hf O O O Hf O O O O O O Hf O O O O Hf O O Hf O Hf Hf O O O O Hf O Hf O O O O O Hf O Hf Hf O Hf Hf O Hf O Hf O O Th O Th Th O Ge O O Th O O O O O O O O O O Ge Th O O Th", "tags": "100100010010101110101101110110001101111000110010000000101110111110110000222121121221112121122211111112121211212221111122122112111222221221222122111111111111111111111111", "positions_angstrom": [[2.437, 2.629, 10.549], [7.977, 2.748, 7.09], [0.426, 9.484, 7.673], [0.272, 9.724, 12.598], [2.584, 2.646, 5.963], [4.185, 0.449, 6.424], [9.515, 9.741, 5.486], [1.558, 5.966, 10.02], [2.039, 4.202, 7.989], [7.746, 1.691, 8.286], [6.193, 8.798, 13.418], [6.371, 1.012, 7.829], [2.395, 1.19, 9.749], [0.568, 9.525, 6.046], [6.589, 3.542, 14.27], [5.293, 5.008, 9.932], [1.588, 6.067, 11.627], [9.56, 9.828, 8.46], [6.458, 10.434, 10.479], [1.297, 8.131, 5.549], [8.548, 6.046, 10.406], [3.846, 0.499, 9.998], [8.597, 4.931, 5.849], [8.506, 7.475, 12.631], [7.553, 2.201, 9.801], [3.362, 3.472, 11.584], [0.085, 3.268, 6.461], [8.368, 4.85, 12.835], [5.599, 6.081, 11.1], [8.351, 9.051, 7.705], [9.152, 0.88, 8.29], [5.559, 10.349, 7.082], [3.529, 2.807, 13.054], [0.079, 5.869, 12.137], [2.138, 6.81, 7.725], [1.089, 0.512, 10.449], [9.733, 9.324, 9.993], [6.698, 1.897, 12.244], [2.722, 4.937, 11.988], [9.245, 4.48, 8.433], [2.243, 1.184, 8.115], [7.773, 6.522, 7.8], [8.994, 6.07, 11.947], [10.28, 10.328, 11.175], [9.147, 3.828, 6.924], [1.614, 5.299, 5.666], [6.573, 1.929, 13.852], [8.038, 7.598, 5.463], [1.598, 0.23, 5.713], [6.657, 4.666, 9.06], [1.607, 3.85, 6.471], [4.051, 5.562, 8.983], [10.165, 6.702, 6.829], [6.602, 9.758, 5.942], [7.418, 1.146, 11.03], [1.216, 6.734, 6.39], [2.172, 8.297, 18.32], [3.319, 9.5, 16.291], [5.034, 9.881, 9.862], [2.69, 1.112, 6.546], [7.472, 4.873, 14.174], [2.174, 7.39, 12.349], [7.449, 7.857, 13.802], [4.543, 8.651, 10.759], [1.585, 5.558, 15.92], [8.066, 5.465, 8.98], [4.743, 3.698, 10.758], [8.939, 0.729, 11.459], [8.619, 6.443, 6.427], [5.19, 9.317, 8.314], [2.451, 5.576, 8.737], [8.099, 9.102, 6.093], [5.57, 3.918, 22.719], [4.101, 7.418, 24.107], [2.805, 2.171, 24.482], [0.26, 5.129, 16.815], [5.247, 9.168, 24.532], [9.354, 2.442, 16.508], [4.15, 3.278, 16.039], [8.1, 3.919, 22.529], [9.492, 9.467, 20.218], [6.687, 5.668, 23.01], [1.436, 2.171, 23.007], [0.237, 7.305, 19.491], [3.265, 4.139, 19.399], [9.254, 5.398, 20.687], [1.438, 9.17, 23.004], [3.924, 7.69, 17.383], [10.498, 2.168, 24.533], [2.665, 0.417, 20.35], [1.026, 0.375, 18.957], [2.806, 9.173, 24.479], [2.804, 5.674, 24.481], [4.1, 0.418, 24.109], [7.859, 4.071, 20.132], [9.445, 2.645, 20.175], [4.666, 3.614, 20.676], [5.455, 5.938, 17.387], [5.777, 3.608, 18.992], [1.937, 4.375, 14.858], [8.706, 0.82, 20.516], [2.851, 7.42, 22.522], [1.627, 5.678, 20.928], [5.245, 5.667, 24.532], [6.211, 0.015, 16.716], [8.055, 5.671, 24.486], [6.988, 2.209, 20.895], [4.962, 9.84, 15.122], [0.32, 3.92, 22.72], [7.526, 7.108, 19.368], [0.322, 7.42, 22.719], [10.499, 9.17, 24.532], [9.351, 7.419, 24.112], [4.342, 1.728, 20.665], [7.897, 0.713, 18.732], [4.336, 4.366, 17.66], [1.582, 9.23, 20.95], [2.263, 7.465, 20.255], [4.099, 3.917, 24.11], [8.101, 0.42, 22.528], [1.6, 2.142, 20.91], [8.057, 2.171, 24.487], [8.102, 7.418, 22.528], [1.952, 1.014, 17.165], [6.265, 5.468, 20.913], [6.688, 2.17, 23.012], [6.746, 9.218, 20.891], [3.537, 0.83, 18.406], [7.832, 1.16, 14.499], [2.85, 0.42, 22.523], [5.572, 0.42, 22.72], [9.353, 0.418, 24.111], [0.322, 0.42, 22.716], [1.436, 5.671, 23.006], [5.696, 7.59, 20.236], [5.247, 2.168, 24.537], [6.688, 9.169, 23.009], [0.225, 9.101, 18.464], [5.574, 7.418, 22.719], [9.35, 3.919, 24.114], [8.056, 9.172, 24.485], [9.057, 7.394, 20.573], [2.848, 3.92, 22.526], [10.498, 5.67, 24.534], [1.5, 9.045, 14.302], [3.574, 9.215, 13.68], [7.3, 7.22, 17.007], [0.888, 3.867, 19.671], [2.868, 5.802, 16.958], [9.292, 4.121, 16.752], [0.488, 10.111, 16.496], [1.366, 7.014, 15.229], [5.646, 0.292, 19.064], [5.624, 8.468, 18.36], [5.327, 7.951, 15.863], [6.702, 6.346, 14.136], [4.146, 9.362, 20.294], [8.485, 4.54, 18.245], [3.988, 6.781, 19.468], [8.146, 8.44, 15.13], [8.302, 5.095, 15.594], [1.491, 2.814, 17.808], [5.246, 1.182, 14.359], [3.013, 2.951, 14.73], [4.516, 7.42, 12.445], [8.932, 8.741, 17.588], [2.226, 1.453, 15.16], [8.48, 0.319, 16.386]]}, "structure_after_r2SCAN": {"cell_angstrom": [10.5, 10.5, 30.0], "elements": "O O O O O O O O O Si O O Si Si O Si Si Si O O O O O O O Si O O O O O Si O O O O O O O O O O Si Si Si O Si O O O Si O O O Si Si O O Si Si Si O Si O Si Si O O Si O Si Si O Hf O O O O O O O Hf Hf O O O Hf Hf O Hf O O O Hf Hf O Hf O O O Hf O O O O O O Hf O O O O Hf O O Hf O Hf Hf O O O O Hf O Hf O O O O O Hf O Hf Hf O Hf Hf O Hf O Hf O O Th O Th Th O Ge O O Th O O O O O O O O O O Ge Th O O Th", "tags": "100100010010101110101101110110001101111000110010000000101110111110110000222121121221112121122211111112121211212221111122122112111222221221222122111111111111111111111111", "positions_angstrom": [[2.403, 2.575, 10.507], [7.977, 2.748, 7.09], [0.426, 9.484, 7.673], [0.227, 9.629, 12.568], [2.584, 2.646, 5.963], [4.185, 0.449, 6.424], [9.515, 9.741, 5.486], [1.546, 5.908, 10.022], [2.039, 4.202, 7.989], [7.746, 1.691, 8.286], [6.221, 8.599, 13.291], [6.371, 1.012, 7.829], [2.369, 1.124, 9.741], [0.568, 9.525, 6.046], [6.522, 3.372, 14.243], [5.288, 4.946, 9.905], [1.573, 5.894, 11.626], [9.56, 9.828, 8.46], [6.439, 10.373, 10.458], [1.297, 8.131, 5.549], [8.589, 6.022, 10.386], [3.802, 0.409, 10.032], [8.597, 4.931, 5.849], [8.61, 7.256, 12.632], [7.537, 2.178, 9.805], [3.39, 3.359, 11.513], [0.085, 3.268, 6.461], [8.297, 4.611, 12.675], [5.643, 5.95, 11.115], [8.351, 9.051, 7.705], [9.152, 0.88, 8.29], [5.559, 10.349, 7.082], [3.584, 2.638, 12.95], [0.09, 5.541, 12.128], [2.138, 6.81, 7.725], [1.053, 0.461, 10.432], [9.706, 9.278, 9.976], [6.641, 1.804, 12.211], [2.791, 4.84, 11.95], [9.245, 4.48, 8.433], [2.243, 1.184, 8.115], [7.773, 6.522, 7.8], [9.024, 5.852, 11.907], [10.251, 10.271, 11.163], [9.147, 3.828, 6.924], [1.614, 5.299, 5.666], [6.516, 1.756, 13.811], [8.038, 7.598, 5.463], [1.598, 0.23, 5.713], [6.657, 4.666, 9.06], [1.607, 3.85, 6.471], [4.051, 5.562, 8.983], [10.165, 6.702, 6.829], [6.602, 9.758, 5.942], [7.395, 1.085, 11.0], [1.216, 6.734, 6.39], [2.201, 7.921, 18.134], [3.316, 9.254, 16.161], [5.009, 9.813, 9.87], [2.69, 1.112, 6.546], [7.465, 4.649, 14.052], [2.087, 7.242, 12.344], [7.462, 7.658, 13.695], [4.544, 8.53, 10.703], [1.608, 5.265, 15.792], [8.066, 5.465, 8.98], [4.745, 3.594, 10.657], [8.912, 0.678, 11.446], [8.619, 6.443, 6.427], [5.19, 9.317, 8.314], [2.451, 5.576, 8.737], [8.099, 9.102, 6.093], [5.616, 3.486, 22.512], [4.146, 6.987, 23.899], [2.85, 1.74, 24.274], [0.302, 4.817, 16.714], [5.292, 8.736, 24.325], [9.478, 2.119, 16.339], [4.11, 2.933, 15.923], [8.145, 3.488, 22.322], [9.527, 9.046, 20.044], [6.732, 5.236, 22.803], [1.482, 1.739, 22.799], [0.278, 6.892, 19.287], [3.304, 3.734, 19.248], [9.282, 4.971, 20.456], [1.483, 8.738, 22.797], [3.929, 7.337, 17.174], [10.544, 1.736, 24.326], [2.699, -0.004, 20.156], [1.06, -0.02, 18.76], [2.851, 8.741, 24.272], [2.849, 5.242, 24.273], [4.146, -0.014, 23.902], [7.886, 3.643, 19.892], [9.484, 2.254, 19.943], [4.704, 3.181, 20.49], [5.502, 5.575, 17.162], [5.812, 3.194, 18.805], [1.917, 4.082, 14.713], [8.786, 0.418, 20.321], [2.896, 6.988, 22.315], [1.663, 5.276, 20.732], [5.291, 5.236, 24.325], [6.256, -0.323, 16.598], [8.1, 5.239, 24.278], [7.034, 1.756, 20.686], [4.971, 9.599, 15.011], [0.366, 3.489, 22.513], [7.559, 6.704, 19.168], [0.367, 6.989, 22.512], [10.544, 8.738, 24.325], [9.397, 6.988, 23.905], [4.389, 1.298, 20.504], [7.971, 0.323, 18.55], [4.362, 4.025, 17.513], [1.593, 8.81, 20.746], [2.306, 7.058, 20.047], [4.145, 3.486, 23.903], [8.146, -0.012, 22.32], [1.626, 1.71, 20.717], [8.102, 1.74, 24.28], [8.147, 6.987, 22.32], [2.014, 0.64, 17.0], [6.305, 5.039, 20.715], [6.733, 1.738, 22.805], [6.765, 8.794, 20.692], [3.585, 0.447, 18.263], [7.785, 0.985, 14.436], [2.896, -0.012, 22.316], [5.618, -0.012, 22.512], [9.398, -0.014, 23.903], [0.367, -0.012, 22.508], [1.481, 5.24, 22.799], [5.724, 7.16, 20.032], [5.292, 1.737, 24.329], [6.734, 8.738, 22.802], [0.248, 8.701, 18.288], [5.62, 6.987, 22.511], [9.396, 3.487, 23.906], [8.101, 8.74, 24.277], [9.099, 6.958, 20.367], [2.893, 3.488, 22.318], [10.543, 5.238, 24.327], [1.503, 8.852, 14.212], [3.585, 9.04, 13.574], [7.307, 6.887, 16.823], [0.936, 3.466, 19.475], [2.899, 5.438, 16.821], [9.347, 3.797, 16.551], [0.493, 9.778, 16.307], [1.432, 6.744, 15.16], [5.694, -0.119, 18.905], [5.642, 8.075, 18.176], [5.268, 7.652, 15.66], [6.752, 6.148, 14.078], [4.152, 8.918, 20.116], [8.464, 4.154, 18.018], [4.027, 6.356, 19.257], [8.126, 8.256, 15.029], [8.4, 4.821, 15.407], [1.594, 2.451, 17.621], [5.2, 0.973, 14.302], [2.984, 2.647, 14.599], [4.47, 7.27, 12.376], [8.966, 8.372, 17.43], [2.199, 1.132, 14.979], [8.53, 0.012, 16.223]]}, "run_times": ["melt and quench of 2 cells with the learned potential PET-MAD, 64 runs (168 atoms): 3,576 to 6,918 s each on 4 vCPUs (AMD EPYC, Intel Xeon).", "r²SCAN relaxation, 127 runs (168 atoms): 183 to 1,219 s each on 16 vCPUs (AMD EPYC, Intel Xeon).", "HSE06 single point, 4 runs (168 atoms): 518 to 1,259 s each on 16 vCPUs (AMD EPYC, Intel Xeon)."]}